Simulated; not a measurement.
{"formula": "Mg2ZnSeS2", "space_group": "Cmc2_1", "property": "point defect", "of": {"defect": "Se vacancy"}, "method": {"name": "DD-RSH-CAM supercell at one k-point, with the atoms held where r²SCAN left them after a search in PBEsol, and corrected for its size", "program": "VASP 6.6.1, with our DFT code for the band gap and the permittivities, and pydefect 0.10.1 for the correction", "known_error": "Seven anion vacancies' levels were 0.2 eV from measured ones on average."}, "notes": ["Charges from +2 to −2 were calculated, in a supercell of 48 atoms whose images lie 9.6 Å apart. There, at one mean-value k-point, away from Γ, VASP relaxed 13 defect structures with PBEsol, and then, with r²SCAN, the best at each charge that the defect held. A relaxation stops, often at its first step in the second functional, once it is predicted to gain under 4 meV more in the first or 8 meV in the second, and that gain is counted. One that runs out of steps may have up to 50 meV left. The size correction (after Kumagai and Oba) uses a static permittivity of 7.0 to 7.6 by axis.", "Only the nearest neighbours are listed, so longer bonds may be left out.", "The remaining notes are on the crystal's structure and ground state.", "The gap in r²SCAN is typically 20 to 30% too narrow, by our tests."], "caution": "Some of these results are doubtful; see the notes after them.", "values": {"host_band_gap_eV": 4.69, "stable_charges": [2, 0, -1, -2], "transition_levels": [{"charges": "+2/0", "above_valence_band_eV": 2.68, "below_conduction_band_eV": 2.01}, {"charges": "0/-1", "above_valence_band_eV": 4.31, "below_conduction_band_eV": 0.38}, {"charges": "-1/-2", "above_valence_band_eV": 4.48, "below_conduction_band_eV": 0.21}]}, "structure": {"cell": {"a": 11.991, "b": 6.971, "c": 6.532}, "sites": [["Mg", "8b", 0.1706, 0.1625, 0], ["Zn", "4a", 0, 0.3251, 0.4845], ["Se", "4a", 0, 0.3421, 0.8607], ["S", "8b", 0.163, 0.1692, 0.3759]], "relaxed_in": "r²SCAN", "starting_structure": "a calculated one from the Alexandria database"}, "ground_state": {"method": "r²SCAN", "program": "our DFT code", "energy_above_hull_meV_per_atom": 36, "magnetic_order": "none"}, "notes_on_the_results": {"notes": ["VASP then ran DD-RSH-CAM on five of the defect's structures and on the perfect cell, with the atoms held. Those are the states that were stable in r²SCAN or might become so, and the hybrid hasn't tested any other charge. The valence-band top is the perfect cell's highest level, moved by r²SCAN's step from its k-point to the true top, and the gap of 4.7 eV is DD-RSH-CAM's by our DFT code. DD-RSH-CAM's share of exact exchange falls from 100% at short range to 22% at long range, which is the inverse of the crystal's electronic permittivity, and is half way between at 0.4 Å.", "As the Fermi level rises through the gap, the defect's charge goes from +2 to 0, then −1, then −2. (+2/0) lies 2.68 eV above the valence-band top and 2.01 eV below the conduction-band bottom. It takes more than one electron at once (negative U), and there the charge +1 lies 0.19 eV higher. (0/−1) lies 4.31 eV above the valence-band top and 0.38 eV below the conduction-band bottom. (−1/−2) lies 4.48 eV above the valence-band top and 0.21 eV below the conduction-band bottom.", "Counting from the valence-band top, the study from r²SCAN's energies, in HSE06's gap of 3.8 eV, has (+2/0) at 2.04 eV; (0/−1) at 3.59 eV; (−1/−2) at 3.73 eV. That puts (+2/0) 1.77 eV, (0/−1) 0.22 eV and (−1/−2) 0.08 eV below HSE06's conduction-band bottom.", "At a charge of +2, its 2 nearest Zn (at first 2.46 Å away) move about 0.65 Å outwards, and its 2 nearest Mg (at first 2.57 Å away) move about 0.6 Å outwards. At a charge of 0, its 2 nearest Zn (at first 2.46 Å away) move about 0.6 Å inwards, and its 2 nearest Mg (at first 2.57 Å away) move about 0.1 Å inwards. At a charge of −1, with one unpaired electron and 56% of the atoms' spin on two Zn, its 2 nearest Zn (at first 2.46 Å away) move about 0.55 Å inwards, and its 2 nearest Mg (at first 2.57 Å away) move about 0.4 Å inwards. At a charge of −2, one Zn atom nearby moves 1.0 Å towards the site, and then has 2 S at 2.57 Å, 1 Mg at 2.77 Å and 1 Se at 3.09 Å, while one other Zn atom moves 1.0 Å.", "That near the conduction-band bottom, and at so high a charge, (−1/−2) may not lie in the gap at all, given the error of the correction for the cell's size.", "The charge −1 is stable by only 0.09 eV, which is within this method's error, so it may not be stable at all."]}, "run_times": {"this_property": ["Our DFT code, r²SCAN DFPT permittivity and Born charges with their ground state (12 atoms, 36 k-points, further k-points of its own for the field's response): 16 s on 16 vCPUs (AMD EPYC).", "Our DFT code, RPA@r²SCAN dielectric matrix at one q-point with its ground state (12 atoms, 4 k-points, 1,139 empty bands, 150 eV screening cutoff): 36 s on 16 vCPUs (AMD EPYC).", "Our DFT code, DD-RSH-CAM single point (12 atoms, 3×3×3 k-mesh): 35 s on 16 vCPUs (AMD EPYC).", "Our DFT code, r²SCAN single point (12 atoms, 36 k-points): 14 s on 4 vCPUs (Intel Xeon Platinum 8259CL).", "Our DFT code, HSE06 single point (12 atoms, 3×3×3 k-mesh): 29 s on 16 vCPUs (AMD EPYC).", "Our DFT code, r²SCAN single point with band energies (12 atoms, 105 k-points, bands at 4 k-points): 11 s on 4 vCPUs (Intel Xeon 6975P-C).", "Our DFT code, r²SCAN DFPT Γ-point phonons, permittivity and Born charges with their ground state (12 atoms, 36 k-points, further k-points of its own for the field's response): 39 s on 16 vCPUs (AMD EPYC).", "pydefect, finite-size charge corrections, 18 runs: 2 to 3 s each on 4 vCPUs (AMD EPYC), summing to 38 s.", "Its runs, timed or not, include those on the perfect crystal, and the semilocal search for the defect's structures."]}}